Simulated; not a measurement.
{"formula": "Au2MnSn", "space_group": "P4/mmm", "property": "electric field gradients and quadrupole couplings", "method": {"name": "r²SCAN", "program": "dft", "known_error": "These runs use the DFT code's usual PAW data, as the ground state did."}, "notes": ["The gradients are for atoms at rest. Vzz is the tensor's principal value of largest size. A coupling is the size of eQVzz/h, for the isotope's tabulated quadrupole moment Q (Stone, IAEA, INDC(NDS)-0833, 2021).", "Spin–orbit coupling is left out, which can move the gradients at and beside Au and Sn. In our tests it moved some heavy elements' by next to nothing, and Bi's in Bi₂Se₃ by over half.", "The gradients are those of the magnetic state, whose order, uneven filling of the orbitals or slight distortion can give a site a gradient or an asymmetry that the structure's symmetry forbids. Where it makes a site's atoms differ, the largest is given. An NQR line leaves out the hyperfine field of that order, which would split it.", "The remaining notes are on the crystal's structure and ground state.", "r²SCAN can give a metal moments that are too large, or that the real one lacks, and can choose the wrong order."], "caution": "Some of these results are doubtful; see the notes after them.", "values": {"sites": {"Au": {"Vzz_1e21_V_per_m2": -10.9, "asymmetry": 0.0, "Vzz_axis": "along c (towards a neighbouring Au)", "isotope": "197Au", "quadrupole_coupling_size_MHz": 144, "highest_NQR_line_MHz": 72.0}, "Mn": {"Vzz_1e21_V_per_m2": 0.77, "asymmetry": 0.0, "isotope": "55Mn", "quadrupole_coupling_size_MHz": 6.16, "highest_NQR_line_MHz": 1.85}, "Sn": {"Vzz_1e21_V_per_m2": -13.5, "asymmetry": 0.0}}}, "structure": {"cell": {"a": 3.501, "c": 6.159}, "sites": [["Au", "2g", 0, 0, 0.2256], ["Mn", "1c", 0.5, 0.5, 0], ["Sn", "1d", 0.5, 0.5, 0.5]], "relaxed_in": "r²SCAN", "starting_structure": "a calculated one from the Alexandria database"}, "ground_state": {"method": "r²SCAN", "program": "dft", "energy_above_hull_meV_per_atom": 98, "magnetic_order": "ferromagnetic"}, "notes_on_the_results": {"notes": ["By Löwdin's projections in the DFT code, Au's d orbitals hold 9.70 electrons, and dxy + dx²−y² − (dxz + dyz)/2 − dz² is +0.01, with z along the axis of Vzz. These counts move charge from anions to cations, so they compare only between sites with like neighbours, and to about 0.03 electron. A positive imbalance makes Vzz more positive, but uneven p orbitals, which aren't counted, often outweigh it.", "The gradient at Au is less sure than the known error says. Those of linear gold(I) were 11 to 38% too small, and those of square-planar gold(III) up to 1.9 mm/s off, most of all where the measured one is near zero.", "At Mn and Sn, a coarser mesh of k-points may change the gradient by up to a quarter, or by 0.04 × 10²¹ V/m² where it is small."]}, "run_times": {"this_property": ["r²SCAN single point with electric field gradients (4 atoms, 13,312 k-points, spin-polarised): 28 s on 16 vCPUs (AMD EPYC).", "r²SCAN single point with electric field gradients on a coarser k-mesh as a check (4 atoms, 5,202 k-points, spin-polarised): 2.6 min on 4 vCPUs (Intel Xeon).", "r²SCAN single point (4 atoms, 2,744 k-points, spin-polarised): 75 s on 4 vCPUs (AMD EPYC).", "Together these used 23 vCPU-minutes."]}}